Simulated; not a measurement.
{"formula": "IrPt4", "space_group": "R-3m", "property": "plasma frequency and Fermi velocity", "method": {"name": "r²SCAN", "program": "The DFT code and BoltzTraP2 26.3.1", "known_error": "In our tests on 28 metals, its plasma frequencies missed the measured ones by 13% in the median and were mostly too high, most of all in the magnets Fe and FeSn, at 1.7 and 2.6 times the measured."}, "notes": ["BoltzTraP2 interpolated the bands from 2041 irreducible k-points. The sums over the Fermi surface are at 300 K, without spin–orbit coupling. The plasma frequency is Drude's, unscreened. All electrons are taken to have one mean free path λ, which isn't calculated. Correlations that make electrons heavier are left out."], "values": {"plasma_frequency_eV": 6.89, "rms_fermi_velocity_1e5_m_per_s": 4.11, "resistivity_times_mean_free_path_1e-16_ohm_m2": 4.96, "lowest_plasma_frequency_eV": 5.66, "highest_plasma_frequency_eV": 7.43, "resistivity_times_mean_free_path_along_best_axis_1e-16_ohm_m2": 4.37, "resistivity_times_mean_free_path_along_worst_axis_1e-16_ohm_m2": 6.78}, "structure": {"cell": {"a": 2.778, "c": 33.837}, "sites": [["Ir", "3a", 0, 0, 0], ["Pt", "6c", 0, 0, 0.2007], ["Pt", "6c", 0, 0, 0.3982]], "relaxed_in": "r²SCAN", "starting_structure": "a calculated one from the Alexandria database"}, "ground_state": {"method": "r²SCAN", "program": "dft", "energy_above_hull_meV_per_atom": 32, "magnetic_order": "none"}, "notes_on_the_results": {"notes": ["The plasma frequency is 7.43 eV in the ab plane and 5.66 along c, with a root mean square of 6.89. On their own k-mesh, these sums have 1.62 states per eV and atom at the Fermi level.", "The resistivity times λ is 4.37 × 10⁻¹⁶ Ω m² in the ab plane and 6.78 along c, with a harmonic mean of 4.96."]}, "run_times": {"this_property": ["r²SCAN single point with band energies, 5 runs (5 atoms, 675 k-points): from 15 s (bands at 132 k-points) to 21 s (bands at 320 k-points) on 4 vCPUs (AMD EPYC), summing to 91 s.", "r²SCAN single point with band energies, 3 runs (5 atoms, 675 k-points): from 10 s (bands at 786 k-points) to 11 s (bands at 1,020 k-points) on 16 vCPUs (AMD EPYC), summing to 31 s.", "BoltzTraP2, band interpolation and Boltzmann transport, 4 runs (5 atoms, 12 bands): from 21 s (132 irreducible k-points) to 54 s (2,041 irreducible k-points) on 4 vCPUs (AMD EPYC), summing to 2.0 min.", "Together these used 23 vCPU-minutes."]}}